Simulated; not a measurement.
{"formula": "KBePaS4", "space_group": "P2_1/m", "property": "refractive index and optical absorption", "method": {"name": "r²SCAN by independent particles, moved to HSE06's gap, without excitons, local fields, phonons or spin–orbit coupling", "program": "dft", "known_error": "In our tests on 54 crystals with direct gaps over 1.2 eV, it missed the refractive index measured below the gap by 3% on average, while Abbe numbers were about a quarter too high, and absorption near the edge was often only half the measured."}, "notes": ["If p, d or f levels of Pa form a band edge, spin–orbit coupling mixes them, which can brighten a weak or forbidden transition, though not one that parity forbids, and can shrink the spread between polarisations. r²SCAN misplaces the f levels of Pa, so the transitions from or to them are unreliable.", "The onsets share the error of HSE06's gap. In our three tests on gaps that end in an empty f level, HSE06 without spin–orbit coupling lay 0 to 1.1 eV above the measured optical gap.", "The remaining notes are on the crystal's structure and ground state.", "Few compounds of Pa have been made, so a missing competing phase is likelier than usual.", "The gap in r²SCAN is typically 20 to 30% too narrow, by our tests.", "With spin–orbit coupling a gap in r²SCAN is usually too narrow, so it needn't be nearer the real one than the gap without."], "caution": "Some of these results are doubtful; see the notes after them.", "structure": {"cell": {"a": 6.178, "b": 6.36, "c": 8.643, "beta": 108.83}, "sites": [["K", "2e", 0.2432, 0.25, 0.4436], ["Be", "2e", 0.7215, 0.25, 0.8337], ["Pa", "2e", 0.26, 0.25, 0.9424], ["S", "2e", 0.9129, 0.25, 0.675], ["S", "2e", 0.9354, 0.25, 0.0769], ["S", "4f", 0.4918, 0.5031, 0.7976]], "relaxed_in": "r²SCAN", "starting_structure": "a calculated one from the Alexandria database"}, "values": {"refractive_index_at_long_wavelengths": 2.54, "electronic_permittivity": 6.46, "refractive_index_at_589_nm": 3.11, "refractive_index_at_589_nm_by_polarisation": {"perpendicular to the ab plane": 2.56, "along a": 3.06, "along b": 3.64}, "birefringence_at_long_wavelengths": 0.274, "birefringence_at_589_nm": 1.08, "abbe_number": null, "onset_of_direct_absorption_at_1_per_μm_eV": 1.93, "onset_above_band_gap_eV": 0.02, "onset_of_direct_absorption_at_10_per_μm_eV": 2.44, "direct_absorption_at_589_nm_per_μm": 6.6, "efficiency_of_an_ideal_solar_cell_0.5_μm_thick_by_direct_absorption_percent": 24.1}, "ground_state": {"method": "r²SCAN", "program": "dft", "energy_above_hull_meV_per_atom": 43, "magnetic_order": "none"}, "notes_on_the_results": {"notes": ["Every transition is moved up by 0.71 eV, which makes the least direct gap 1.91 eV, as in HSE06. That is also its band gap.", "The transition across r²SCAN's least direct gap, at Γ, is weak: its Kane energy 2|p|²/m is 0.40 eV, as a mean over polarisations. No transition at that point up to 3.0 eV higher has a mean Kane energy of 1 eV.", "Some polarisation reaches 1 per μm at 1.91 eV, and at 2.60 eV all of them do, a spread of 0.69 eV. The first polarisation lies along a and the last perpendicular to the ab plane, 89° apart.", "Up to 9 eV, the mean ε₂, smoothed by 0.1 eV, has a peak of 6.2 at 3.4 eV.", "Light of 589 nm lies above the direct gap, so the index there is the real part of a complex one, which we haven't tested and which can change fast with the wavelength. The mean index rises by 0.0520 from 656 to 486 nm, for an Abbe number of 40.6, which doesn't count, since the crystal absorbs at or near those wavelengths.", "Sunlight (AM1.5G) offers 16.7 mA/cm² above the band gap of 1.91 eV, of which a film 500 nm thick on a mirror, with no reflection at its front, absorbs 16.2. With only the radiative loss of a perfect absorber with that gap, a film's efficiency would be 24.1%.", "Spin–orbit coupling, which is left out, narrows the least direct gap by 0.18 eV, and may move the onsets by as much. The absorption at 589 nm could then be much stronger."]}, "run_times": {"this_property": ["HSE06 single point with band energies (14 atoms, 54 k-points, bands at 7 k-points): 3.0 min on 16 vCPUs (Intel Xeon).", "r²SCAN single point with independent-particle optics (14 atoms, 60 k-points, 132 bands, k·p interpolation between the k-points): 1.9 min on 4 vCPUs (Intel Xeon).", "r²SCAN single point with independent-particle optics (14 atoms, 60 k-points, 1 k-point for the optics, 45 empty bands): 33 s on 4 vCPUs (Intel Xeon).", "Together these used 58 vCPU-minutes."]}}